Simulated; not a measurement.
{"material": "amorphous SiO₂/largely crystalline HfO₂ with an oxide layer of Tl, at 3.6×10¹⁴ cations/cm²", "family": "thinner and thicker dipole layers between amorphous silica and largely crystalline hafnia", "design": {"dopant": "Tl", "codopant": null, "share": 50, "cations": 4}, "added_cations_1e14_per_cm2": {"Tl": 3.63}, "method": "Learned potentials made this structure. NEP89 quenched the two films, and PET-MAD relaxed them, and then, with every mass set to 25 u, melted the middle of the stack at 5000 K, held it at 3200 K for 4.5 ps, cooled it to 1400 K in 9 ps and then to 100 K, and relaxed it. r²SCAN at 500 eV (PAW, Γ point, dipole correction) then relaxed it for up to 12 steps, towards 0.12 eV/Å. Atoms tagged 0 stayed where the potentials put them, and those tagged 2 moved as one body. The undoped stacks' and crystalline oxides' values were calculated beforehand in the DFT code, with the same PAW files. A threshold shift is the vacuum step of a blank, which is the same stack with a layer of HfO₂, less this stack's. The blank's layer has as many cations as this one. What HSE06 adds to the blank is taken from a blank with eight. No cell was tested for whether bonds still join the silica to the hafnia.", "check_against_measurements": "At this dose the method failed its check. With La, Al and Y, mean shifts from the blank were 0.165 V off, where predicting no shift gives 0.166, though the three came out in the measured order. From the stack with no layer, which wasn't the check's zero, they were 0.05 V off. The measured values were interpolated or scaled from other doses, and the other elements and quantities are unchecked at this one. No measured shift was compared for Tl.", "limits": "There is no silicon channel, gate metal or fixed charge, and the layer was put at the interface by hand. The potentials have no explicit long-range electrostatics. PET-MAD's energies favour large dipoles more than r²SCAN's do, so it probably exaggerates differences between layers. The slab's free faces can set its gap. The melt's height is fixed by an assumed volume for each oxide, which the added thickness mostly repeats.", "note": "This is one small glass. Its step scatters from glass to glass by 0.6 to 1.2 V, depending on the layer, so only the mean of many is a prediction. A state's shares are as the DFT code divides it among the atoms, and another division would give other shares.", "zero_of_the_shifts": "The blank only adds HfO₂ to HfO₂, which should shift nothing, yet its vacuum step lies 0.21 ± 0.05 V from that of the stack with no layer, for an unknown cause. So the zero of these shifts is unsure by about that much, and those from the blank were mostly more negative than the measured ones.", "threshold_shift_of_all_cells_V": {"mean": -0.675, "standard_error": 0.078, "cells": 127, "mean_from_the_stack_with_no_layer": -0.463}, "r2SCAN": {"vacuum_step_hafnia_less_silica_eV": -2.352, "slab_gap_eV": 2.787, "highest_filled_state_shares": {"O": 0.59, "Si": 0.03, "Hf": 0.01, "Tl": 0.37}, "lowest_empty_state_shares": {"O": 0.41, "Si": 0.0, "Hf": 0.42, "Tl": 0.17}, "threshold_shift_V": 1.365, "largest_force_left_eV_per_angstrom": 0.094, "dopants": {"Tl": {"effective_coordination_number": 3.02, "oxygen_bond_angstrom": 2.642, "share_of_its_oxygens_on_Si": 0.67, "share_of_its_oxygens_on_Hf": 0.5}}, "Si_O_Si_bridges": 44, "oxygens_on_one_Si": 8, "O_O_bonds": 0}, "structure_from_the_learned_potentials": {"cell_angstrom": [10.5, 10.5, 28.0], "elements": "O O Si O O O O O O Si Si O Si Si Si O O O Si O O O Si O O O Si Si O O Si O O O Si O Si O O Si O O O O O Si O Si O Si Si O O Si Si Si O O O O O Si O O O O Si Si O O O O Hf Hf O Hf O O Hf O Hf O O Hf Hf O Hf O Hf O O O O O O Hf O O O O O Hf O Hf O O Hf Hf O O Hf O O O O O O O O O Hf O O O O Hf O O Hf Hf Hf O O Hf O Hf Hf O O O O O Hf O Tl Tl Tl O Tl O", "tags": "100001000111110101000100000111101001000111011101100111001001000100101010111212121111222121222211111122111121212122212122121122121111222222221122111111", "positions_angstrom": [[5.281, 4.564, 10.281], [2.27, 1.735, 8.529], [4.449, 5.534, 6.331], [8.019, 7.15, 5.339], [8.524, 3.012, 6.563], [0.226, 2.73, 11.011], [5.318, 6.712, 5.591], [0.569, 9.319, 8.779], [6.514, 10.289, 7.829], [2.97, 0.785, 9.671], [1.716, 7.832, 12.219], [5.927, 8.427, 9.878], [1.719, 3.588, 15.05], [2.558, 0.152, 12.473], [6.81, 8.898, 8.647], [10.118, 0.745, 18.978], [5.598, 1.404, 5.966], [8.333, 9.078, 9.269], [6.651, 0.181, 6.231], [6.735, 7.722, 7.537], [9.37, 0.597, 7.982], [3.955, 0.904, 12.795], [8.494, 4.187, 7.676], [1.124, 5.967, 8.454], [9.398, 8.479, 7.03], [2.342, 7.92, 7.308], [1.857, 1.486, 6.941], [9.683, 3.683, 10.333], [4.475, 1.072, 10.23], [4.073, 4.603, 12.557], [7.345, 3.098, 12.296], [7.057, 4.287, 8.376], [6.609, 4.559, 12.558], [2.818, 5.676, 6.237], [5.484, 4.293, 8.721], [1.668, 4.156, 13.522], [4.62, 2.615, 6.464], [8.17, 0.663, 5.794], [8.886, 5.684, 7.26], [6.187, 8.246, 11.478], [0.533, 8.289, 13.224], [5.354, 6.843, 11.798], [1.88, 10.378, 6.709], [2.096, 4.966, 10.863], [8.195, 3.398, 10.941], [1.004, 5.907, 10.084], [4.791, 5.529, 7.927], [2.523, 5.005, 12.445], [2.417, 6.552, 12.898], [1.972, 9.331, 7.943], [1.638, 6.504, 6.988], [10.049, 5.31, 10.525], [10.033, 8.478, 15.767], [5.346, 5.212, 11.768], [9.27, 1.555, 6.659], [6.573, 7.714, 5.917], [1.171, 7.394, 10.744], [0.367, 1.914, 6.382], [4.869, 4.063, 5.732], [9.734, 3.602, 17.807], [4.868, 2.918, 8.065], [9.285, 6.987, 6.377], [3.149, 9.836, 8.935], [6.264, 1.908, 11.929], [9.59, 3.572, 8.704], [6.321, 9.27, 5.444], [5.148, 0.79, 11.692], [9.541, 9.507, 8.286], [2.794, 9.047, 12.204], [3.066, 2.214, 6.144], [2.04, 0.696, 11.015], [0.346, 6.641, 5.986], [4.898, 4.451, 18.532], [8.255, 4.602, 18.553], [7.782, 8.44, 17.484], [3.025, 0.833, 21.124], [6.484, 0.23, 18.955], [8.275, 9.924, 20.645], [4.648, 9.876, 18.448], [6.524, 7.52, 22.658], [10.312, 1.852, 17.016], [1.266, 0.195, 16.734], [9.963, 5.844, 19.012], [1.147, 9.208, 14.916], [10.025, 6.08, 21.135], [3.021, 4.706, 22.609], [8.278, 3.416, 22.232], [7.62, 8.092, 12.16], [4.776, 8.667, 22.229], [8.591, 0.826, 16.85], [1.276, 7.196, 20.843], [4.774, 1.951, 20.838], [4.775, 7.199, 20.84], [3.023, 9.957, 22.592], [6.677, 3.519, 18.326], [8.35, 10.148, 18.428], [2.987, 2.594, 15.239], [1.552, 0.313, 13.716], [5.702, 9.767, 11.972], [10.031, 8.748, 18.661], [10.023, 7.519, 22.658], [3.025, 6.08, 21.135], [2.972, 0.536, 18.987], [1.184, 4.696, 18.235], [2.832, 8.516, 18.468], [2.64, 8.13, 15.524], [6.524, 6.083, 21.132], [3.036, 1.651, 16.951], [10.029, 2.266, 22.652], [8.163, 2.612, 13.561], [8.275, 8.67, 22.23], [8.226, 5.883, 16.886], [8.28, 4.675, 20.652], [1.279, 1.95, 20.833], [1.27, 9.922, 20.645], [6.535, 6.056, 19.005], [6.527, 9.962, 22.601], [1.846, 4.741, 16.229], [4.78, 9.923, 20.646], [10.03, 4.708, 22.609], [1.281, 9.772, 18.61], [3.025, 2.263, 22.658], [4.472, 0.317, 16.772], [0.365, 2.712, 15.334], [4.77, 4.672, 20.653], [4.774, 3.416, 22.233], [4.853, 5.701, 16.861], [6.525, 4.709, 22.603], [6.474, 6.926, 17.259], [9.72, 7.319, 17.316], [3.126, 7.031, 17.08], [3.022, 5.569, 18.842], [8.274, 7.199, 20.841], [10.027, 0.831, 21.125], [6.525, 2.269, 22.654], [1.275, 8.666, 22.23], [6.525, 0.834, 21.126], [3.027, 7.516, 22.661], [10.024, 9.96, 22.6], [8.276, 1.95, 20.838], [1.12, 6.718, 17.398], [4.118, 2.869, 17.976], [1.278, 3.415, 22.231], [1.275, 4.671, 20.65], [7.758, 9.784, 13.905], [8.998, 6.284, 13.083], [6.608, 2.271, 15.516], [1.502, 2.69, 17.956], [9.82, 0.991, 12.074], [4.986, 8.208, 17.357]]}, "structure_after_r2SCAN": {"cell_angstrom": [10.5, 10.5, 28.0], "elements": "O O Si O O O O O O Si Si O Si Si Si O O O Si O O O Si O O O Si Si O O Si O O O Si O Si O O Si O O O O O Si O Si O Si Si O O Si Si Si O O O O O Si O O O O Si Si O O O O Hf Hf O Hf O O Hf O Hf O O Hf Hf O Hf O Hf O O O O O O Hf O O O O O Hf O Hf O O Hf Hf O O Hf O O O O O O O O O Hf O O O O Hf O O Hf Hf Hf O O Hf O Hf Hf O O O O O Hf O Tl Tl Tl O Tl O", "tags": "100001000111110101000100000111101001000111011101100111001001000100101010111212121111222121222211111122111121212122212122121122121111222222221122111111", "positions_angstrom": [[5.231, 4.549, 10.281], [2.27, 1.735, 8.529], [4.449, 5.534, 6.331], [8.019, 7.15, 5.339], [8.524, 3.012, 6.563], [0.113, 2.77, 11.098], [5.318, 6.712, 5.591], [0.569, 9.319, 8.779], [6.514, 10.289, 7.829], [2.966, 0.79, 9.657], [1.633, 7.91, 12.163], [5.904, 8.434, 9.863], [1.452, 3.746, 14.942], [2.502, 0.225, 12.434], [6.81, 8.898, 8.647], [9.7, 0.902, 18.8], [5.598, 1.404, 5.966], [8.331, 9.071, 9.271], [6.651, 0.181, 6.231], [6.735, 7.722, 7.537], [9.37, 0.597, 7.982], [3.911, 0.944, 12.787], [8.494, 4.187, 7.676], [1.124, 5.967, 8.454], [9.398, 8.479, 7.03], [2.342, 7.92, 7.308], [1.857, 1.486, 6.941], [9.616, 3.716, 10.338], [4.462, 1.096, 10.222], [3.952, 4.649, 12.55], [7.262, 3.167, 12.292], [7.057, 4.287, 8.376], [6.485, 4.603, 12.57], [2.818, 5.676, 6.237], [5.484, 4.293, 8.721], [1.449, 4.31, 13.423], [4.62, 2.615, 6.464], [8.17, 0.663, 5.794], [8.886, 5.684, 7.26], [6.096, 8.25, 11.465], [0.398, 8.375, 13.101], [5.222, 6.866, 11.758], [1.88, 10.378, 6.709], [2.042, 5.017, 10.824], [8.11, 3.491, 10.942], [0.944, 5.948, 10.059], [4.791, 5.529, 7.927], [2.417, 5.094, 12.406], [2.34, 6.643, 12.856], [1.972, 9.331, 7.943], [1.638, 6.504, 6.988], [9.989, 5.346, 10.498], [9.67, 8.628, 15.572], [5.233, 5.235, 11.75], [9.27, 1.555, 6.659], [6.573, 7.714, 5.917], [1.1, 7.44, 10.7], [0.367, 1.914, 6.382], [4.869, 4.063, 5.732], [9.322, 3.771, 17.592], [4.868, 2.918, 8.065], [9.285, 6.987, 6.377], [3.149, 9.836, 8.935], [6.23, 1.923, 11.937], [9.59, 3.572, 8.704], [6.321, 9.27, 5.444], [5.106, 0.811, 11.685], [9.541, 9.507, 8.286], [2.714, 9.117, 12.176], [3.066, 2.214, 6.144], [2.011, 0.761, 10.977], [0.346, 6.641, 5.986], [4.493, 4.594, 18.355], [7.842, 4.766, 18.357], [7.366, 8.583, 17.305], [2.605, 0.981, 20.946], [6.071, 0.373, 18.783], [7.854, 10.073, 20.467], [4.236, 10.005, 18.288], [6.103, 7.668, 22.48], [9.918, 2.013, 16.84], [0.88, 0.351, 16.579], [9.534, 6.003, 18.842], [0.841, 9.358, 14.783], [9.604, 6.229, 20.957], [2.6, 4.855, 22.43], [7.858, 3.564, 22.053], [7.497, 8.058, 12.199], [4.356, 8.816, 22.051], [8.202, 0.966, 16.668], [0.856, 7.345, 20.664], [4.353, 2.1, 20.66], [4.355, 7.347, 20.662], [2.602, 10.105, 22.414], [6.272, 3.673, 18.136], [7.933, 10.296, 18.239], [2.741, 2.787, 15.148], [1.467, 0.427, 13.647], [5.621, 9.775, 11.951], [9.619, 8.903, 18.46], [9.603, 7.667, 22.48], [2.605, 6.228, 20.957], [2.552, 0.672, 18.824], [0.763, 4.846, 18.086], [2.402, 8.655, 18.319], [2.295, 8.279, 15.411], [6.104, 6.231, 20.954], [2.643, 1.79, 16.823], [9.608, 2.415, 22.473], [8.054, 2.729, 13.589], [7.855, 8.819, 22.052], [7.82, 6.032, 16.695], [7.86, 4.823, 20.474], [0.859, 2.099, 20.655], [0.85, 10.071, 20.466], [6.137, 6.218, 18.813], [6.107, 10.111, 22.423], [1.523, 4.901, 16.12], [4.36, 10.072, 20.468], [9.609, 4.857, 22.431], [0.869, 9.91, 18.441], [2.604, 2.411, 22.48], [4.071, 0.449, 16.622], [0.117, 2.836, 15.188], [4.35, 4.821, 20.474], [4.354, 3.564, 22.055], [4.445, 5.823, 16.685], [6.105, 4.858, 22.425], [6.06, 7.058, 17.039], [9.307, 7.476, 17.113], [2.722, 7.141, 16.945], [2.615, 5.725, 18.698], [7.853, 7.348, 20.662], [9.606, 0.98, 20.947], [6.104, 2.418, 22.476], [0.855, 8.815, 22.051], [6.104, 0.982, 20.948], [2.607, 7.665, 22.483], [9.604, 10.109, 22.422], [7.856, 2.099, 20.66], [0.696, 6.862, 17.232], [3.682, 2.992, 17.922], [0.857, 3.564, 22.053], [0.855, 4.82, 20.472], [7.573, 9.824, 13.931], [8.954, 6.287, 12.992], [6.191, 2.352, 15.318], [1.082, 2.844, 17.816], [9.71, 1.13, 12.282], [4.574, 8.31, 17.275]]}, "run_times": ["melt and quench of 2 cells with the learned potential PET-MAD, 64 runs (150 atoms): 1,851 to 4,333 s each on 4 vCPUs (AMD EPYC, Intel Xeon).", "r²SCAN relaxation, 127 runs (150 atoms): 107 to 1,980 s each on 16 vCPUs (AMD EPYC, Intel Xeon).", "HSE06 single point, 4 runs (150 atoms): 478 to 861 s each on 16 vCPUs (AMD EPYC, Intel Xeon)."]}